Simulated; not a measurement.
{"formula": "YSe3", "space_group": "Cmcm", "property": "Bader charges", "method": {"name": "r²SCAN+rVV10, with Bader's analysis of the density", "program": "our DFT code", "known_error": "In our tests on over 100 crystals, our DFT code's and VASP's mean charges of an element differed by 0.01 e in the median, and by about 0.3 e at most, in perchlorates, where our DFT code's match a calculation with all the electrons."}, "notes": ["Sites are numbered by element in the order of the structure's list, and are given only where an element's atoms differ by 0.05 e or more.", "A Bader charge is not an oxidation state: in a salt it's usually smaller, and in an alloy it also counts how the atoms share the space.", "Our own script averages the atoms' charges, and gives any maximum of the density on a bond between two like atoms of a non-metal or metalloid to those atoms.", "Electrons between the atoms, as in an electride, count as an atom's unless the density has a maximum there."], "structure": {"cell": {"a": 3.893, "b": 24.321, "c": 3.898}, "sites": [["Y", "4c", 0, 0.1702, 0.25], ["Se", "4c", 0, 0.2945, 0.25], ["Se", "4c", 0, 0.5726, 0.25], ["Se", "4c", 0, 0.9276, 0.25]], "relaxed_in": "r²SCAN+rVV10", "starting_structure": "a calculated one from the Open Quantum Materials Database"}, "values": {"mean_charges_e": {"Y": 1.91, "Se": -0.64}, "charges_of_unlike_sites_e": {"Se1": -1.28, "Se2": -0.31, "Se3": -0.32}, "mean_basin_volumes_Å3": {"Y": 14.4, "Se": 26.0}}, "ground_state": {"method": "r²SCAN+rVV10", "program": "our DFT code", "energy_above_hull_meV_per_atom": 17, "magnetic_order": "none"}, "run_times": {"this_property": ["Our DFT code, r²SCAN+rVV10 single point with Bader charges (8 atoms, 640 k-points): 11 s on 16 vCPUs (AMD EPYC)."]}}